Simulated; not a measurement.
{"formula": "Hf3Ir2Ga3", "space_group": "P-62m", "property": "orbital make-up of the electronic states", "method": {"name": "r²SCAN, with Löwdin's projections of the states", "program": "our DFT code", "known_error": "In our tests on 61 crystals, our DFT code and VASP agreed within 0.05 eV on a centre and 1 point on a share nine times in ten, but another choice of orbitals often changes a share by 10 to 60% of itself, and typically moves a centre by 0.1 eV, or by 0.3 for an early metal's d and 0.7 for a metal's p."}, "notes": ["Our DFT code projects the states on free atoms' orbitals, made orthogonal by Löwdin's method, and our own script averages over energy, so counts and shares are approximate.", "A shell's centre is the mean energy of the middle 80% of its filled states, over all its element's atoms, and its marks are the means around their 10% and 90% points. Its count includes its share of the bonds, so a formally empty shell has one too.", "Energies are from the Fermi level, and states are counted down to −12 eV, or −17 for Hf 5d, Ga 4s and Ga 4p. A shell may have gaps between its marks, so its centre is a mean and needn't be a level. Weight in a distant band can pull a mark far out, and the centre too.", "Densities of states are of both spins, and are converged to about 5%, except beside narrow peaks and in dips. Those at the Fermi level are averaged over about 0.1 eV, so beside a steep edge they take in its tail.", "The rest of the states lies in shells that aren't named, such as most elements' outer s, or in no orbital, as between the atoms. Most metals' empty p shells aren't projected on, so their neighbours' counts and shares take in part of that weight.", "These states are calculated without spin–orbit coupling, which would split Hf 5d and Ir 5d."], "structure": {"cell": {"a": 7.193, "c": 3.19}, "sites": [["Hf", "3f", 0.4051, 0, 0], ["Ir", "2d", "1/3", "2/3", 0.5], ["Ga", "3g", 0.7686, 0, 0.5]], "relaxed_in": "r²SCAN", "starting_structure": "a calculated one from the Alexandria database"}, "values": {"filled_shells": {"Hf 5d": {"electrons_per_atom": 3.0, "centre_eV": -3.12, "lower_mark_eV": -6.2, "upper_mark_eV": -0.6}, "Ir 5d": {"electrons_per_atom": 7.9, "centre_eV": -3.54, "lower_mark_eV": -5.1, "upper_mark_eV": -1.8}, "Ga 4s": {"electrons_per_atom": 1.1, "centre_eV": -6.65, "lower_mark_eV": -9.2, "upper_mark_eV": -2.2}, "Ga 4p": {"electrons_per_atom": 2.3, "centre_eV": -3.2, "lower_mark_eV": -7.3, "upper_mark_eV": -0.6}}, "states_at_the_fermi_level_per_eV_per_atom": 0.34, "mean_states_per_eV_per_atom_in_ranges_from_the_fermi_level": {"−1.5 to 0 eV": 0.51, "−0.3 to 0 eV": 0.31, "0 to 0.3 eV": 0.37, "0 to 1.5 eV": 0.46}, "shares_at_the_fermi_level_percent": {"Hf 5d": 41, "Ir 5d": 26, "Ga 4p": 21, "Ga 4s": 4, "the rest": 7}, "states_at_the_fermi_level_per_eV_per_atom_of_its_element": {"Hf 5d": 0.38, "Ir 5d": 0.36, "Ga 4s": 0.036, "Ga 4p": 0.2}}, "ground_state": {"method": "r²SCAN", "program": "our DFT code", "energy_above_hull_meV_per_atom": 108, "magnetic_order": "none"}, "notes_on_the_results": {"notes": ["Within 1.5 eV of the Fermi level the density of states, per eV and atom and averaged over about 0.1 eV, is highest (0.66) at +1.30 eV. It stays above half of that from −0.08 to +1.48 eV. Within 1.5 eV of the Fermi level it is lowest (0.30) at −0.15 eV."]}, "run_times": {"this_property": ["Our DFT code, r²SCAN single point with density of states (8 atoms, 396 k-points, 2,541-point k-mesh for the density of states): 2.2 min on 4 vCPUs (Intel Xeon)."]}}